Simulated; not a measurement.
{"formula": "Pt3Cu2In", "space_group": "Cmmm", "property": "relaxed structure and formation energy", "method": {"name": "r²SCAN", "program": "our DFT code", "known_error": "On alloys and other crystals with few anions or none in our tests, it missed measured formation enthalpies by 0.05 eV per atom and volumes by 1.5% on average. Its competing phases and elements may have used any of our builds. Put on one zero, their energies agreed within 0.13 meV per atom in nine of ten, but about one magnetic run in fifty ended in another state."}, "notes": ["A learned potential took the relaxation's first steps, and DFT finished it. No distortion of lower symmetry was looked for, except any that an order of spins or orbitals brings, so the crystal may be unstable against one.", "The values with spin–orbit coupling rest on a further run, with no atom moved. All the others leave it out. In our tests on six compounds, our DFT code and VASP differed by 0.01 eV per atom on average in the coupling's effect on the formation energy.", "The hull is built from a list of measured and predicted phases of these elements, in the same method. Most of those were relaxed by a learned potential and then loosely by DFT, which in a few left the potential's cell as it was.", "In our tests the cohesive energies of 22 transition metals missed by 0.4 eV per atom on average, and a compound carries its elements' errors in proportion.", "The states at the Fermi level are averaged over about 0.1 eV.", "A label such as Pt1 counts that element's sites, in the structure's order.", "The formation energy is relative to fcc Pt, fcc Cu and tetragonal In.", "Our list of phases has no other structure of this formula, so none was compared."], "structure": {"cell": {"a": 4.061, "b": 12.159, "c": 7.155}, "sites": [["Pt", "4k", 0, 0, 0.2262], ["Pt", "8n", 0, 0.3346, 0.237], ["Cu", "2b", 0.5, 0, 0], ["Cu", "2c", 0.5, 0, 0.5], ["Cu", "4i", 0, 0.17, 0], ["In", "4j", 0, 0.1556, 0.5]], "relaxed_in": "r²SCAN", "before_relaxation": {"source": "a calculated one from the Alexandria database", "space_group": "Cmmm", "cell": {"a": 4.102, "b": 12.268, "c": 7.244}, "sites": [["Pt", "4k", 0, 0, 0.2259], ["Pt", "8n", 0, 0.3348, 0.2374], ["Cu", "2b", 0.5, 0, 0], ["Cu", "2c", 0.5, 0, 0.5], ["Cu", "4i", 0, 0.1704, 0], ["In", "4j", 0, 0.1557, 0.5]]}}, "values": {"formation_energy_eV_per_atom": -0.338, "energy_above_hull_meV_per_atom": 17, "cohesive_energy_eV_per_atom": 4.88, "band_gap_eV": 0.0, "states_at_fermi_level_per_eV_per_atom": 0.32, "unenhanced_sommerfeld_coefficient_mJ_per_K2_per_mol_of_atoms": 0.74, "density_g_per_cm3": 15.55, "volume_Å3_per_atom": 14.72, "magnetic_order": "none", "formation_energy_with_spin_orbit_eV_per_atom": -0.313, "band_gap_with_spin_orbit_eV": 0.0, "states_at_fermi_level_with_spin_orbit_per_eV_per_atom": 0.32, "dimensions_of_bonding": 3, "is_polar": false, "nearest_neighbours_Å": {"Pt–Cu": 2.6, "Pt–In": 2.72}, "neighbours": {"Pt1": "6 Cu (2 at 2.60, 2 at 2.62 and 2 at 2.82 Å), 2 In at 2.72 Å and 4 Pt at 2.86 Å", "Pt2": "5 Cu at 2.62 to 2.75 Å, 3 In (2 at 2.77 and 1 at 2.88 Å) and 4 Pt (2 at 2.86 and 2 at 2.89 Å) [cuboctahedron]", "Cu1": "8 Pt (4 at 2.60 and 4 at 2.63 Å) and 4 Cu at 2.90 Å [cuboctahedron]", "Cu2": "8 Pt (4 at 2.75 and 4 at 2.82 Å) and 4 In at 2.78 Å [cuboctahedron]", "Cu3": "8 Pt (4 at 2.62 and 4 at 2.65 Å) and 4 Cu (2 at 2.81 and 2 at 2.90 Å) [cuboctahedron]", "In": "8 Pt (2 at 2.72, 4 at 2.77 and 2 at 2.88 Å), 2 Cu at 2.78 Å and 2 In at 3.07 Å [cuboctahedron]"}, "lowest_mixture_of_other_formulas": [{"formula": "Pt2CuIn", "space_group": "I4/mmm", "share_of_atoms": 0.667, "formation_energy_eV_per_atom": -0.44, "structure_is_from": "OQMD"}, {"formula": "PtCu", "space_group": "R-3m", "share_of_atoms": 0.333, "formation_energy_eV_per_atom": -0.184, "structure_is_from": "the Materials Project"}], "energy_above_that_mixture_meV_per_atom": 17}, "notes_on_the_results": {"notes": ["The relaxed crystal is itself among the listed phases, one from Alexandria.", "No lower state came from starting with parallel spins."]}, "run_times": {"relaxation_and_ground_state": ["The learned potential PET-MAD, first guess at the structure, which DFT may not use (12 atoms): 13 s on 4 vCPUs (AMD EPYC).", "Our DFT code, r²SCAN single point, 5 runs (12 atoms): from 16 s (48 k-points, spin-polarised) to 38 s (480 k-points) on 4 vCPUs (AMD EPYC), summing to 2.0 min.", "Our DFT code, r²SCAN relaxation (12 atoms, 216 k-points, 5 steps): 13 s on 16 vCPUs (AMD EPYC).", "Our DFT code, r²SCAN single point with band energies (12 atoms, 240 k-points, bands at 204 k-points): 17 s on 16 vCPUs (AMD EPYC).", "Our DFT code, r²SCAN single point with density of states (12 atoms, 96 k-points, 768-point k-mesh for the density of states): 12 s on 16 vCPUs (AMD EPYC).", "Our DFT code, r²SCAN+SOC single point with density of states (12 atoms, 96 k-points, 768-point k-mesh for the density of states): 37 s on 16 vCPUs (AMD EPYC).", "Together these used 30 vCPU-minutes."]}}